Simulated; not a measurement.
{"formula": "Y6PtP2Se3", "space_group": "C2/m", "property": "optical response and colour of a metal", "method": {"name": "r²SCAN", "program": "dft", "known_error": "In our tests on 21 metals, its reflectance near 633 nm missed the measured one by 4 percentage points in the median, but by 19 to 28 in copper, TiN and AuAl₂, and in an earlier test by 38 in VN."}, "notes": ["The spectrum is that of independent particles, without local fields or spin–orbit coupling. The free electrons' damping isn't calculated, but taken as 0.1 eV. The transitions between bands are smeared by 0.1 eV, and their lifetimes, which would smooth peaks and dips, are left out.", "A reflectance is a flat surface's at normal incidence, and the colour is that of its mirror reflection in daylight. They and ε are means over polarisations. The film is free-standing and has that mean ε, and the sunlight is AM1.5G. The sphere is far smaller than the wavelength, and a value for a range is a mean over photon energy. The dip is the lowest clear local minimum from 390 to 750 nm, and its place is only rough.", "The lowest plasmon is taken as the first energy at which ε₁ rises through zero with an ε₂ under 2, or under 5 if that zero is sharp. The strongest peak of energy loss can lie far higher. Over 8 eV ε₁ often grazes zero, so the plasmon can be many eV wide, and another zero could have counted. Its energy hasn't been tested against measurement."], "structure": {"cell": {"a": 17.864, "b": 4.022, "c": 8.199, "beta": 103.8}, "sites": [["Y", "4i", 0.165, 0, 0.0953], ["Y", "4i", 0.1715, 0, 0.5717], ["Y", "4i", 0.4957, 0, 0.7613], ["Pt", "2a", 0, 0, 0], ["P", "4i", 0.3323, 0, 0.6646], ["Se", "2c", 0, 0, 0.5], ["Se", "4i", 0.3316, 0, 0.1688]], "relaxed_in": "r²SCAN", "starting_structure": "a calculated one from the Alexandria database"}, "values": {"unscreened_plasma_energy_of_free_electrons_eV": 2.63, "least_unscreened_plasma_energy_over_polarisations_eV": 2.04, "polarisation_of_plasmon_and_onset": "in the direction in which the crystal conducts best", "lowest_plasmon_eV": 16.08, "interband_onset_eV": null, "reflectance_percent": {"450 nm": 25, "550 nm": 20, "633 nm": 22, "650 nm": 22}, "permittivity_at_633_nm": {"ε1": 2.5, "ε2": 4.5}, "dip_in_reflectance": {"wavelength_nm": 560, "reflectance_percent": 20}, "interband_ε2": {"0.5 eV": 48, "0.75 eV": 27, "1 eV": 16, "1.25 eV": 9.6, "1.5 eV": 5.9, "2 eV": 4.3, "3 eV": 5.8, "5 eV": 7.7}, "colour_CIELAB": {"L*": 53, "a*": 4, "b*": -7, "C*": 8}, "sunlight_absorbed_by_an_opaque_piece_percent": 59, "daylight_through_a_10_nm_film_percent": 65, "width_of_hyperbolic_range_eV": 0.0, "absorption_of_a_small_sphere_in_water_um2_per_um3": {"400 to 700 nm": 13, "700 to 1350 nm": 17}, "mean_interband_ε2_from_800_to_2500_nm": 19}, "ground_state": {"method": "r²SCAN", "program": "dft", "energy_above_hull_meV_per_atom": 37, "magnetic_order": "none"}, "notes_on_the_results": {"notes": ["The free electrons' plasma energy is 2.63 eV (2.9 along b, 2.9 along c and 2.0 perpendicular to the bc plane). The plasmon is given for light polarised in the direction in which the crystal conducts best. That polarisation's ε₁ first rises through zero at 1.74 eV, but with an ε₂ of 3.4 that is too damped to count as a plasmon. With such a loss a zero counts only if its width is under a fifth of its energy, and this one's width is 0.49 eV. The lowest zero that is sharp, or has little loss, is the plasmon at 16.08 eV.", "Up to 8 eV, the mean ε₂ of the transitions between bands has a local peak of 8.8 at 5.4 eV. For light polarised in the direction in which the crystal conducts best, the ε₂ of the transitions between bands is already over 1 at 0.3 eV, the lowest energy that is looked at, so no onset is given. A clear window, in which it stays under 1 just above the plasmon, is looked for only where the plasmon lies under 5 eV.", "At 633 nm, by axis, ε is 1.5 + 5.8i at 38° from a, 2.9 + 3.1i along b and 3.2 + 4.4i at 25° from c. Depending on the polarisation, the reflectance runs from 16 to 29%, a contrast of 13 points.", "Between 0.5 and 5 eV, a small sphere of it in water absorbs with its most prominent peak at 1.58 eV, where its cross-section for each volume is 28 μm² per μm³ and ε is −2.9 + 4.4i for the polarisation that absorbs most. By 5 eV that cross-section has risen further, to 37. The sphere's plasmon needs ε₁ near −3.5 and a small ε₂.", "From 6.16 eV to 6.90 eV, ε₁ is negative for one polarisation and positive for another, and that is the widest of several such stretches. But to count as hyperbolic it has to be larger in size than ε₂ in both, and no such range is 0.05 eV wide. Within that stretch it comes nearest at 6.67 eV, where ε is −0.77 + 7.7i at 47° from a and 0.79 + 8.1i at 33° from c."]}, "run_times": {"this_property": ["r²SCAN single point with independent-particle optics (12 atoms, 240 k-points, 120-point k-mesh for the optics, 187 bands, k·p interpolation between the k-points): 57 s on 16 vCPUs (AMD EPYC)."]}}